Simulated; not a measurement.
{"formula": "MoS2", "space_group": "P6_3/mmc", "property": "point defect", "of": {"defect": "interstitial S"}, "method": {"name": "HSE06 supercell at one k-point, with the atoms relaxed from where r²SCAN+rVV10 left them after a search in PBEsol, and corrected for its size, with r²SCAN+rVV10's changes of energy in a larger supercell of 114 atoms", "program": "VASP 6.6.1, with our DFT code for the band gap and the permittivities, and pydefect 0.10.1 for the correction", "known_error": "This sort of defect wasn't checked systematically, but donors' levels deeper than 0.1 eV were 0.3 eV from measured ones on average, and anion vacancies' 0.5 eV; those tests had no larger supercell and no relaxation in the hybrid."}, "notes": ["Charges from 0 to −2 were calculated, in a supercell of 54 atoms whose images lie 9.5 Å apart. There, at one mean-value k-point, away from Γ, VASP relaxed eleven defect structures with PBEsol, and then, with r²SCAN+rVV10, the best at each charge that the defect held. A relaxation stops, often at its first step in the second functional, once it is predicted to gain under 4 meV more in the first or 8 meV in the second, and that gain is counted. One that runs out of steps may have up to 50 meV left. The size correction (after Kumagai and Oba) uses a static permittivity of 5.8 to 14.8 by axis.", "Only the nearest neighbours are listed, so longer bonds may be left out."], "caution": "Some of these results are doubtful; see the notes after them.", "structure": {"cell": {"a": 3.173, "c": 12.435}, "sites": [["Mo", "2c", "1/3", "2/3", 0.25], ["S", "4f", "1/3", "2/3", 0.6249]], "relaxed_in": "r²SCAN+rVV10", "starting_structure": "a measured one from the Crystallography Open Database"}, "values": {"host_band_gap_eV": 1.45, "stable_charges": [0], "further_charges_may_be_stable": true, "transition_levels": []}, "ground_state": {"method": "r²SCAN+rVV10", "program": "our DFT code", "energy_above_hull_meV_per_atom": 0, "magnetic_order": "none"}, "notes_on_the_results": {"notes": ["VASP then relaxed the perfect cell and three of the defect's structures in HSE06, on the same lattice but without dispersion forces. The perfect cell's atoms moved by up to 0.02 Å, which gained 0.19 eV, and the defect's structures were given the same moves beforehand. The valence-band top is the perfect cell's highest level, moved by r²SCAN's step from its k-point to the true top. The gap of 1.45 eV is HSE06's by our DFT code on r²SCAN's structure, less the 0.02 eV by which relaxing narrowed it at the cell's k-point.", "With r²SCAN+rVV10, VASP also relaxed the states that are stable or nearly so in a larger supercell, of 114 atoms whose images lie 13.8 Å apart, and corrected them likewise. That changed their energies by −0.05 eV at 0, +0.21 eV at −1 and +0.32 eV at −2. HSE06 wasn't run in that cell, and its energies at those charges are given the same changes.", "The defect is neutral at every Fermi level, with no level found in the gap. No positive state was found to be stable in the gap. No negative state was found to be stable in the gap (though the crossing (0/−2) lies only 0.33 eV inside the conduction band).", "Counting from the valence-band top, the study from r²SCAN+rVV10's energies, in HSE06's gap of 1.47 eV on r²SCAN's structure, has no level in the gap.", "At a charge of 0, it has 1 S at 1.87 Å.", "At a charge of −2 it can rearrange, but the best such structure that was found misses being stable by 0.67 eV where it comes nearest: it has 6 S at 2.50 to 2.56 Å.", "The defect's own relaxation in HSE06 gained 0.02 eV at 0, 0.01 eV at −1 and 0.01 eV at −2.", "At a charge of 0 at least one starting structure didn't settle, or rearranged the whole cell, and is left out. No run was made at a positive charge, since the search stops where PBEsol shows no level of the defect's own for more holes, so such a state isn't ruled out.", "The remaining notes are on the crystal's structure and ground state.", "At its size, the gap in r²SCAN+rVV10 is typically 20 to 40% too narrow, by our tests, and can be under half the real one."]}, "run_times": {"this_property": ["Our DFT code, r²SCAN single point, 2 runs (6 atoms): 4 s (98 k-points) and 9 s (432 k-points) on 4 vCPUs (Intel Xeon).", "Our DFT code, r²SCAN single point with band energies, 4 runs (6 atoms): from 7 s (98 k-points, bands at 8 k-points) to 11 s (98 k-points, bands at 79 k-points) on 4 vCPUs (Intel Xeon), summing to 34 s.", "Our DFT code, HSE06 single point with band energies (6 atoms, 243 k-points, bands at 4 k-points): 47 s on 16 vCPUs (Intel Xeon).", "Our DFT code, r²SCAN DFPT Γ-point phonons, permittivity and Born charges with their ground state (6 atoms, 243 k-points, 243-point k-mesh for the density and further k-points of its own for the field's response): 12 s on 16 vCPUs (Intel Xeon).", "pydefect, finite-size charge corrections, 11 runs: 2 s each on 4 vCPUs, summing to 22 s.", "Its runs, timed or not, include those on the perfect crystal, and the semilocal search for the defect's structures."]}}